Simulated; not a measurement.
{"formula": "Pd2AgAl", "space_group": "P4/mmm", "property": "optical response and colour of a metal", "method": {"name": "r²SCAN", "program": "dft", "known_error": "In our tests on 21 metals, its reflectance near 633 nm missed the measured one by 4 percentage points in the median, but by 19 to 28 in copper, TiN and AuAl₂, and in an earlier test by 38 in VN."}, "notes": ["The spectrum is that of independent particles, without local fields or spin–orbit coupling. The free electrons' damping isn't calculated, but taken as 0.1 eV. The transitions between bands are smeared by 0.1 eV, and their lifetimes, which would smooth peaks and dips, are left out.", "A reflectance is a flat surface's at normal incidence, and the colour is that of its mirror reflection in daylight. They and ε are means over polarisations. The film is free-standing and has that mean ε, and the sunlight is AM1.5G. The sphere is far smaller than the wavelength, and a value for a range is a mean over photon energy.", "r²SCAN puts the filled d bands of Ag too high, so any transitions from them begin too low, in a true metal by some tenths of an eV.", "The lowest plasmon is taken as the first energy at which ε₁ rises through zero with an ε₂ under 2, or under 5 if that zero is sharp."], "values": {"unscreened_plasma_energy_of_free_electrons_eV": 6.93, "least_unscreened_plasma_energy_over_polarisations_eV": 6.36, "polarisation_of_plasmon_and_onset": "along c", "lowest_plasmon_eV": null, "interband_onset_eV": null, "reflectance_percent": {"450 nm": 51, "550 nm": 55, "633 nm": 68, "650 nm": 70}, "permittivity_at_633_nm": {"ε1": -9.7, "ε2": 9.5}, "interband_ε2": {"0.5 eV": 42, "0.75 eV": 21, "1 eV": 14, "1.25 eV": 17, "1.5 eV": 17, "2 eV": 8.5, "3 eV": 7.5, "5 eV": 5.1}, "plasmonic_quality_−ε1/ε2_at_633_nm": 1.0, "colour_CIELAB": {"L*": 81, "a*": 5, "b*": 6, "C*": 8}, "sunlight_absorbed_by_an_opaque_piece_percent": 30, "daylight_through_a_10_nm_film_percent": 39, "width_of_hyperbolic_range_eV": 0.0, "absorption_of_a_small_sphere_in_water_um2_per_um3": {"400 to 700 nm": 27, "700 to 1350 nm": 4.2}, "mean_interband_ε2_from_800_to_2500_nm": 20}, "structure": {"cell": {"a": 2.922, "c": 7.051}, "sites": [["Pd", "2g", 0, 0, 0.2832], ["Ag", "1c", 0.5, 0.5, 0], ["Al", "1d", 0.5, 0.5, 0.5]], "relaxed_in": "r²SCAN", "starting_structure": "a calculated one, made by putting other elements into a structure from the Materials Project or the Crystallography Open Database and relaxing it with the learned potential PET-OMat"}, "ground_state": {"method": "r²SCAN", "program": "dft", "energy_above_hull_meV_per_atom": 2, "magnetic_order": "none"}, "notes_on_the_results": {"notes": ["The free electrons' plasma energy is 6.93 eV (6.4 across c and 7.9 along c). The plasmon is given for light polarised along c, where the crystal conducts best. That polarisation's ε₁ first rises through zero at 4.03 eV, but with an ε₂ of 5.5 that is too damped to count as a plasmon. That polarisation has no plasmon up to 24 eV.", "Up to 8 eV, the mean ε₂ of the transitions between bands has a local peak of 11 at 2.4 eV. For light polarised along c, the ε₂ of the transitions between bands is already over 1 at 0.3 eV, the lowest energy that is looked at, so no onset is given.", "At 633 nm, by axis, ε is −8.5 + 11i across c and −12 + 6.9i along c. Depending on the polarisation, it reflects 64% across c and 77% along c, a contrast of 13 points.", "The absorption of a small sphere of it in water has no strong, clear peak between 0.5 and 5 eV, but rises to 73 μm² per μm³ by 5 eV. The sphere's plasmon needs ε₁ near −3.5 and a small ε₂.", "From 4.99 eV to 6.67 eV, ε₁ is negative for one polarisation and positive for another, and that is the widest of several such stretches. But to count as hyperbolic it has to be larger in size than ε₂ in both, and no such range is 0.05 eV wide. Within that stretch it comes nearest at 5.88 eV, where ε is 0.52 + 4.1i across c and −0.54 + 4.3i along c."]}, "run_times": {"this_property": ["r²SCAN single point with independent-particle optics (4 atoms, 968 k-points, 484-point k-mesh for the optics, 60 bands, k·p interpolation between the k-points): 31 s on 4 vCPUs (AMD EPYC)."]}}